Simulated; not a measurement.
{"reaction": "Mo(NH2)4 → Mo(NH2)3 + NH2", "what": "Loss of NH2 from tetraamidomolybdenum as a radical, in the gas", "ligands": {"NH2": "amido"}, "about": "Each species is calculated as one uncharged molecule in vacuum, in its lowest form found, whatever its form in a real solid, liquid or vapour. Molecules are chosen to fill series, and some have never been made.", "series": ["Loss of NH2 from M(NH2)4 as a radical, in the gas", "Loss of X from MoX4 as a radical, in the gas", "Loss of NH2 from Mo(NH2)ₙ as a radical, in the gas"], "method": {"program": "The DFT code, in Gaussian basis sets, with all electrons and scalar relativity (X2C).", "structures": "Shapes, conformers and spins were searched with the learned potential OrbMol-v2. The lowest few of each spin were then relaxed in PBE0-D3(BJ), which also gave the harmonic vibrations. That used x2c-TZVPPall on C and H, and the energies' basis on other atoms.", "energies": "Single points on those structures, each with a search for lower electronic states, in x2c-TZVPPall (quadruple zeta from K on) with added diffuse functions, and with no counterpoise correction. Open shells are unrestricted, and so is a singlet where that lowers it. Each species has the spin that is lowest in ωB97M-V, which is the main method. ωB97M(2) is a double hybrid. Its second-order term can fail badly for a partly filled d shell, above all in the first row.", "CCSD(T)": "On restricted Hartree–Fock orbitals, in x2c-TZVPPall, plus MP2's change on going to x2c-QZVPPall with added diffuse functions. Hf to Hg instead have cc-pwCVTZ-PP and cc-pwCVQZ-PP, with core potentials. The valence is correlated, with any shells just under it, and the rest is frozen. It isn't extrapolated to a complete basis.", "thermal_terms": "An ideal gas at 1 bar, of rigid rotors with PBE0-D3(BJ)'s unscaled harmonic vibrations. The entropy of modes under about 100 cm⁻¹ is damped by Grimme's formula. Only one conformer counts, so entropies and free energies of floppy molecules are rough. All the methods share these terms, and the spin–orbit shift.", "charges_and_bond_orders": "Intrinsic charges and spin populations come from the DFT code's own form of intrinsic atomic orbitals, and bond orders are Wiberg–Mayer indices in similar orbitals.", "spin_orbit_coupling": "Its shift is that of self-consistent two-component PBE0, in a triple-zeta basis with spin–orbit core potentials on heavy atoms. A light degenerate radical has its first-order lowering instead, and a free F, Cl or Br atom has its hydride's shift plus that lowering (an atom's from the DFT code's built-in PBE atom)."}, "check_against_measurements": "This reaction counts as unchecked, as the check had too few cases like it. On 30 measured transition metals' bond enthalpies (nearly all to F, Cl or methyl, and none of them to Zr or Hf), ωB97M-V is off by a mean of 18 kJ/mol (4.8%), and passes the marks that were set beforehand.", "check_of_the_search": "Of 139 random reactions that were searched again, with 2.5 times the effort and other random starts, 0 of 263 species and 2 of 32 saddles came out over 4 kJ/mol lower. The largest fall in a barrier was 41 kJ/mol (13%). The reaction enthalpies moved by a mean of 0.1 kJ/mol (0.04%). That leaves out 1 whose repeat hadn't ended.", "products_less_reactants": {"enthalpy_at_298_K_kJ_per_mol": {"ωB97M-V": 296.9, "PBE0-D3(BJ)": 281.5, "r²SCAN-D4": 278.6, "ωB97M(2)": 311.1, "CCSD(T)": 293.2}, "agreement": "The 5 values agree on its sign. They span 32 kJ/mol, or 11% of ωB97M-V's.", "its_parts_kJ_per_mol": {"ωB97M-V electronic energy": 314.3, "spin–orbit shift": 0.0, "PBE0-D3(BJ) zero-point energy": -25.0, "heating to 298 K": 7.7}, "PBE0-D3(BJ)_entropy_at_298_K_J_per_mol_K": 184, "ωB97M-V_Gibbs_energy_at_1_bar_kJ_per_mol": {"298 K": 242, "500 K": 204, "700 K": 166}, "D3(BJ)_dispersion's_part_of_PBE0's_value_kJ_per_mol": 8.3}, "the_broken_bond_in_PBE0-D3(BJ)": {"ligand": "NH2", "distances_Å": {"Mo–N": 1.925}, "bond_order": 1.08, "relaxed_force_constant_N_per_m": 348, "ligand's_intrinsic_charge_e": -0.31, "ligand's_Bader_charge_e": -0.5, "electronic_energy_to_part_the_unrelaxed_fragments_kJ_per_mol": 388, "their_relaxation_afterwards_kJ_per_mol": {"the rest": -87, "the ligand": -2}}, "ceilings_on_the_rate": {"method": "A rough ceiling, as no path was searched: the equilibrium constant, times the rate at which the two products would rejoin if every collision of hard spheres 5 Å across did so, and at most kT/h. A barrier to rejoining, a change of spin or the need to line up makes the real rate lower, perhaps by powers of ten. It's the forward rate alone, in the high-pressure limit, so a small molecule at a reactor's pressure can be far slower, and a surface far faster. The rates aren't checked against measurements, and an error of 10 kJ/mol changes one 8-fold at 300 °C. The methods share their entropies, whose error can be tenfold too, and isn't in the spread.", "200 °C": {"log10_of_the_rate_per_s": {"ωB97M-V": -13.1, "PBE0-D3(BJ)": -11.4, "r²SCAN-D4": -11.0, "ωB97M(2)": -14.6, "CCSD(T)": -12.7}, "spread_across_methods_in_powers_of_ten": 3.6, "in_ωB97M-V": {"set_by": "the products' parting", "ΔH_kJ_per_mol": 298, "log10_of_the_prefactor_of_exp(−ΔH/RT)_per_s": 19.8}}, "300 °C": {"log10_of_the_rate_per_s": {"ωB97M-V": -7.3, "PBE0-D3(BJ)": -5.9, "r²SCAN-D4": -5.7, "ωB97M(2)": -8.6, "CCSD(T)": -7.0}, "spread_across_methods_in_powers_of_ten": 3.0, "in_ωB97M-V": {"set_by": "the products' parting", "ΔH_kJ_per_mol": 298, "log10_of_the_prefactor_of_exp(−ΔH/RT)_per_s": 19.8}}, "400 °C": {"log10_of_the_rate_per_s": {"ωB97M-V": -3.3, "PBE0-D3(BJ)": -2.1, "r²SCAN-D4": -1.9, "ωB97M(2)": -4.4, "CCSD(T)": -3.0}, "spread_across_methods_in_powers_of_ten": 2.5, "in_ωB97M-V": {"set_by": "the products' parting", "ΔH_kJ_per_mol": 297, "log10_of_the_prefactor_of_exp(−ΔH/RT)_per_s": 19.7}}}, "species": [{"species": "Mo(NH2)4", "name": "tetraamidomolybdenum", "formula": "H8MoN4", "spin": "singlet", "spins_tried": ["singlet", "triplet"], "electronic_energies_of_other_low_spins_over_this_one_kJ_per_mol": {"triplet": {"ωB97M-V": 32.0, "PBE0-D3(BJ)": 24.2, "r²SCAN-D4": 12.7, "ωB97M(2)": 40.6}}, "starts_relaxed": {"by the learned potential": 66, "by DFT, until clearly higher": 4}, "in_PBE0-D3(BJ)": {"bonds_to_the_centre": [{"ligand": "NH2", "count": 4, "distances_Å": {"Mo–N": 1.925}, "bond_order": 1.08, "relaxed_force_constant_N_per_m": 348, "ligand's_intrinsic_charge_e": -0.31}], "angles_degrees": {"N–Mo–N": [108, 112]}, "centre's_charge_e": {"intrinsic": 1.24, "Bader": 1.99}, "dipole_moment_D": 0.0, "highest_filled_level_eV": -4.16, "orbital_gap_eV": 3.75, "zero_point_energy_kJ_per_mol": 269.9, "entropy_at_298_K_J_per_mol_K": 362, "strongest_harmonic_infrared_bands_[cm⁻¹,km/mol]": [[514, 316], [597, 185], [646, 79], [708, 106], [745, 313]], "atoms_Å": "Mo 0.000 0.000 0.000; N -0.696 -1.587 -0.837; H -1.145 -2.345 -0.336; H -0.940 -1.646 -1.819; N -1.379 1.282 0.401; H -1.788 1.907 -0.285; H -1.994 1.220 1.204; N 0.835 -0.514 1.657; H 1.036 0.129 2.413; H 1.391 -1.353 1.775; N 1.241 0.820 -1.222; H 1.895 0.302 -1.797; H 1.545 1.785 -1.158"}}, {"species": "Mo(NH2)3", "name": "triamidomolybdenum", "formula": "H6MoN3", "spin": "quartet", "⟨S²⟩_in_ωB97M-V": 3.761, "spins_tried": ["doublet", "quartet"], "electronic_energies_of_other_low_spins_over_this_one_kJ_per_mol": {"broken-symmetry doublet (a mixture of spins, with ⟨S²⟩ = 1.72 in ωB97M-V)": {"ωB97M-V": 64.2, "PBE0-D3(BJ)": 69.2, "r²SCAN-D4": 59.0, "ωB97M(2)": 70.0}}, "starts_relaxed": {"by the learned potential": 66, "by DFT, until clearly higher": 3}, "in_PBE0-D3(BJ)": {"bonds_to_the_centre": [{"ligand": "NH2", "count": 3, "distances_Å": {"Mo–N": 1.955}, "bond_order": 0.93, "relaxed_force_constant_N_per_m": 334, "ligand's_intrinsic_charge_e": -0.38}], "angles_degrees": {"N–Mo–N": [120]}, "centre's_charge_e": {"intrinsic": 1.14, "Bader": 1.64}, "centre's_intrinsic_spin_population": 3.06, "dipole_moment_D": 0.0, "highest_filled_level_eV": -6.02, "orbital_gap_eV": 4.62, "zero_point_energy_kJ_per_mol": 194.4, "entropy_at_298_K_J_per_mol_K": 351, "strongest_harmonic_infrared_bands_[cm⁻¹,km/mol]": [[411, 542], [655, 348], [1547, 60], [3555, 59], [3648, 56]], "atoms_Å": "Mo 0.000 0.000 0.000; N -0.745 -1.397 -1.147; H -0.287 -2.268 -1.376; H -1.647 -1.360 -1.600; N -0.339 -0.031 1.925; H -1.119 0.415 2.385; H 0.237 -0.497 2.612; N 1.085 1.428 -0.777; H 2.088 1.399 -0.895; H 0.730 2.307 -1.124"}}, {"species": "NH2", "name": "aminyl radical", "formula": "H2N", "smiles": "[NH2]", "spin": "doublet", "⟨S²⟩_in_ωB97M-V": 0.753}], "run_times": ["search over shapes, conformers and spins, with the learned potential OrbMol-v2, 3 runs (3 to 13 atoms): 13 to 118 s each on 4 vCPUs (AMD EPYC).", "PBE0-D3(BJ) relaxations and vibrations, in the DFT code, 3 runs (3 to 13 atoms): 11 to 912 s each on 4 vCPUs (AMD EPYC).", "single points in four functionals, with PBE0's charges and bond orders, in the DFT code, 5 runs (3 to 13 atoms): 13 to 339 s each on 4 vCPUs (AMD EPYC).", "PBE0 single points without and with spin–orbit coupling, in the DFT code, 3 runs (3 to 13 atoms): 6 to 35 s each on 4 vCPUs (AMD EPYC).", "CCSD(T) in a triple-zeta basis, and MP2 in a quadruple-zeta one, in the DFT code, 2 runs (10 to 13 atoms): 63 to 104 s each on 16 vCPUs (AMD EPYC).", "CCSD(T) in a triple-zeta basis, and MP2 in a quadruple-zeta one, in the DFT code (3 atoms): 6 s on 4 vCPUs (AMD EPYC).", "PBE0-D3(BJ) single points of the two unrelaxed fragments, in the DFT code (10 atoms): 11 s on 4 vCPUs (AMD EPYC)."]}